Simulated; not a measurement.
{"formula": "Y5SiS4", "space_group": "I4/m", "property": "orbital make-up of the electronic states", "method": {"name": "r²SCAN, with Löwdin's projections of the states", "program": "our DFT code", "known_error": "In our tests on 61 crystals, our DFT code and VASP agreed within 0.05 eV on a centre and 1 point on a share nine times in ten, but another choice of orbitals often changes a share by 10 to 60% of itself, and typically moves a centre by 0.1 eV, or by 0.3 for an early metal's d and 0.7 for a metal's p."}, "notes": ["Our DFT code projects the states on free atoms' orbitals, made orthogonal by Löwdin's method, and our own script averages over energy, so counts and shares are approximate.", "A shell's centre is the mean energy of the middle 80% of its filled states, over all its element's atoms, and its marks are the means around their 10% and 90% points. Its count includes its share of the bonds, so a formally empty shell has one too.", "Energies are from the Fermi level, and states are counted down to −17 eV. A shell may have gaps between its marks, so its centre is a mean and needn't be a level. Weight in a distant band can pull a mark far out, and the centre too.", "Densities of states are of both spins, and are converged to about 5%, except beside narrow peaks and in dips. Those at the Fermi level are averaged over about 0.1 eV, so beside a steep edge they take in its tail.", "The rest of the states lies in shells that aren't named, such as most elements' outer s, or in no orbital, as between the atoms. Most metals' empty p shells aren't projected on, so their neighbours' counts and shares take in part of that weight.", "The d shell of Y is wide enough to take in part of the neighbours' states, so its weight in the filled states and at the Fermi level can be too high."], "values": {"filled_shells": {"Y 4d": {"electrons_per_atom": 2.1, "centre_eV": null, "lower_mark_eV": null, "upper_mark_eV": -0.5}, "Si 3p": {"electrons_per_atom": 3.2, "centre_eV": -2.26, "lower_mark_eV": -3.6, "upper_mark_eV": -1.7}, "S 3p": {"electrons_per_atom": 4.7, "centre_eV": -5.31, "lower_mark_eV": -6.3, "upper_mark_eV": -4.4}}, "states_at_the_fermi_level_per_eV_per_atom": 0.34, "mean_states_per_eV_per_atom_in_ranges_from_the_fermi_level": {"−1.5 to 0 eV": 0.19, "−0.3 to 0 eV": 0.31, "0 to 0.3 eV": 0.41, "0 to 1.5 eV": 0.52}, "shares_at_the_fermi_level_percent": {"Y 4d": 81, "S 3p": 8, "Si 3p": 4, "the rest": 7}, "states_at_the_fermi_level_per_eV_per_atom_of_its_element": {"Y 4d": 0.55, "Si 3p": 0.14, "S 3p": 0.064}}, "structure": {"cell": {"a": 8.865, "c": 5.599}, "sites": [["Y", "2a", 0, 0, 0], ["Y", "8h", 0.2032, 0.4014, 0], ["Si", "2b", 0, 0, 0.5], ["S", "8h", 0.0997, 0.6976, 0]], "relaxed_in": "r²SCAN", "starting_structure": "a calculated one from the Alexandria database"}, "ground_state": {"method": "r²SCAN", "program": "our DFT code", "energy_above_hull_meV_per_atom": 0, "magnetic_order": "none"}, "notes_on_the_results": {"notes": ["Part of Y 4d lies far down, among the s bands, which pull its lower mark down to −10.3 eV, and can pull its centre too, which comes out at −3.84 eV, so neither is given as a value.", "Within 1.5 eV of the Fermi level the density of states, per eV and atom and averaged over about 0.1 eV, is highest (0.72) at the upper end of that range. Within 1.5 eV of the Fermi level it is lowest (0.064) at the lower end of that range."]}, "run_times": {"this_property": ["Our DFT code, r²SCAN single point with density of states (10 atoms, 8×8×8 k-mesh, 14×14×14 k-mesh for the density of states): 29 s on 16 vCPUs (AMD EPYC)."]}}